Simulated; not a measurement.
{"formula": "CuAmCl6", "space_group": "C2/m", "property": "effective masses", "method": {"name": "r²SCAN+rVV10 without spin–orbit coupling or phonons, as the bare bands' conductivity masses, averaged over each edge's carriers at 300 K", "program": "The DFT code and BoltzTraP2 26.3.1", "known_error": "We have no test on magnets or on f bands, whose masses depend strongly on the functional."}, "notes": ["A carrier's mass is the harmonic mean over directions.", "The distance to the next band is the least at one k-point, among the states within 0.1 eV of the edge.", "A density-of-states mass is that of one band with both spins which would hold as many carriers.", "The moments are held in their order, which a real crystal may have lost at 300 K. Another order, even of nearly the same energy, can halve or double a heavy mass.", "Values are capped at 50 mₑ. A heavier mass is only rough, and the interpolation's noise can make it far too light.", "In reality an actinide's 5f bands are much changed by spin–orbit coupling and by correlation, which are left out, so the figures for any edge that is made of them are only a rough guide.", "Coordinates of k are in the reciprocal axes of the conventional cell.", "The remaining notes are on the crystal's structure and ground state.", "Nearly all the compounds of Am from which the hull is built are copies of like elements' compounds, so a missing competing phase is likelier than usual.", "r²SCAN binds monovalent Cu in halides too weakly against divalent Cu and the metal, by 0.3 to 0.5 eV for each Cu atom in our tests against measurement. So it makes the real CuCl, CuBr and CuI unstable, and halides with less Cu too stable.", "A partly filled 5f shell has several states in r²SCAN, and a calculation can end in one that is up to 0.1 eV per atom above the lowest, with another gap and another ranking of the magnetic orders. In our tests against measurement, r²SCAN bound trivalent americium too weakly, by about 0.8 eV for each Am atom, and tetravalent by 0.4. So it can make americium divalent where it really isn't.", "The ground state's moments on americium are the spins alone, without the orbital moments that spin–orbit coupling brings. In trivalent americium, the usual kind, the orbital moment cancels the spin, so americium may really have no moment.", "r²SCAN puts the filled 5f levels of americium too high and the empty ones too low, so the real gap may be much wider than r²SCAN's, as it was by 1.5 to 2 eV in our tests of three dioxides.", "r²SCAN+rVV10 can choose the wrong magnetic order, or give one to a crystal that really has none."], "caution": "Some of these results are doubtful; see the notes after them.", "structure": {"cell": {"a": 6.479, "b": 10.47, "c": 6.299, "beta": 109.09}, "sites": [["Cu", "2a", 0, 0, 0], ["Am", "2d", 0, 0.5, 0.5], ["Cl", "4i", 0.2605, 0, 0.7471], ["Cl", "8j", 0.2102, 0.1572, 0.2263]], "relaxed_in": "r²SCAN+rVV10", "starting_structure": "a guess, made by putting other elements into another crystal's structure, with its cell estimated from like compounds, by learned potentials and a fit to DFT's volumes"}, "values": {"electron_mass_mₑ": 2.0, "electron_masses_by_direction_mₑ": {"along [10−1]": 0.87, "along [101]": 3.2, "along b": 15}, "electron_mass_within_layers_mₑ": 1.4, "electron_density_of_states_mass_mₑ": 4.1, "effective_density_of_conduction_states_at_300_K_per_cm3": 2.1e+20, "conduction_bottom_at": "near k = (0.44, 0, −0.56)", "distance_to_the_next_conduction_band_of_its_spin_eV": 0.0, "distance_to_the_conduction_bottom_of_the_other_spin_eV": 2.39, "hole_mass_mₑ": 2.6, "hole_masses_by_direction_mₑ": {"at 9° from [101]": 1.1, "at 11° from [10−1]": 4.1, "along b": "over 50"}, "hole_mass_within_layers_mₑ": 1.8, "hole_density_of_states_mass_mₑ": 4.1, "effective_density_of_valence_states_at_300_K_per_cm3": 2e+20, "valence_top_at": "zone-boundary point k = (0, 1, 0)", "distance_to_the_next_valence_band_of_its_spin_eV": 0.35, "distance_to_the_valence_top_of_the_other_spin_eV": 0.29}, "ground_state": {"method": "r²SCAN+rVV10", "program": "dft", "energy_above_hull_meV_per_atom": 74, "magnetic_order": "ferrimagnetic"}, "notes_on_the_results": {"notes": ["Holes, whose edge lies at the zone-boundary point k = (0, 1, 0): 1.12 mₑ at 9° from [101], 4.11 at 11° from [10−1] and 130 along b, with a harmonic mean of 2.61. Within the layers the mass runs from 1.12 mₑ at 9° from [101] to 4.11 at 11° from [10−1], with a harmonic mean of 1.75. Their density-of-states mass, that of one band with both spins which would hold as many carriers as all their valleys do, is 4.05 mₑ. At the edge's own wavevector, the next band of its spin lies 0.61 eV lower. Among the states within 0.1 eV of the edge, that vertical distance falls to about 0.35 eV. The other spin's edge lies about 0.29 eV lower.", "The gap of these bands, 0.34 eV, is well under HSE06's, 1.21, so their edges may be other states than the real ones, or have other shapes.", "The real crystal may be a metal, without these band edges."]}, "run_times": {"this_property": ["r²SCAN+rVV10 single point with band energies, 6 runs (8 atoms, 192 k-points, spin-polarised): from 22 s (bands at 84 k-points) to 89 s (bands at 284 k-points) on 16 vCPUs, summing to 6.0 min.", "BoltzTraP2, band interpolation and Boltzmann transport (8 atoms, 5 bands, 600 irreducible k-points): 5 s on 4 vCPUs (AMD EPYC).", "Together these used 97 vCPU-minutes."]}}